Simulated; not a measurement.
{"formula": "ThZn4", "space_group": "I4/mmm", "property": "surface energy and work function", "of": {"face": "(0 0 1)", "terminations": ["half a plane of Zn, with Th at 1.21 Å beneath it as cut", "half a plane of Zn, with 2 Zn at 1.34 Å beneath it as cut"]}, "method": {"name": "r²SCAN on a slab", "program": "dft", "known_error": "In our r²SCAN tests, work functions were 0.2 eV too low on average and up to 0.7 (37 faces of 16 crystals), and five elements' mean surface energies within 21% of measurement; compounds' are untested."}, "notes": ["The surface stress is rough: in our test on one face of a metal, it went from 0.8 to 1.9 N/m with the mesh and the thickness.", "The cut leaves half of one plane on each side, and a face that ends in a whole plane can have very different values.", "The cut breaks 33.1 Th–Zn (3.24 to 3.32 Å) and 13.8 Zn–Zn (2.42 to 2.51 Å) bonds per nm², for the two new faces together.", "The slab's two sides differ, so its energy and stress are their means, and any pair of numbers is in the order of the terminations.", "The slab is bare and stoichiometric. A learned potential (PET-OMat) chose its cut and starting positions, from which r²SCAN relaxed it, with its middle held. A reconstruction may have been missed, and no other thickness was tried.", "The values leave out spin–orbit coupling."], "caution": "Some of these results are doubtful; see the notes after them.", "values": {"mean_surface_energy_J_per_m2": 1.54, "work_function_eV": [3.86, 4.23], "mean_tensile_surface_stress_averaged_over_directions_N_per_m": 0.3, "outer_atoms_move_out_from_slab_middle_A": [{"Zn": -0.06}, {"Zn": -1.02}]}, "structure": {"cell": {"a": 4.255, "c": 10.206}, "sites": [["Th", "2a", 0, 0, 0], ["Zn", "4d", 0, 0.5, 0.25], ["Zn", "4e", 0, 0, 0.3813]], "relaxed_in": "r²SCAN", "starting_structure": "a measured one from the Crystallography Open Database", "slab": {"atoms": 30, "thickness_A": 15.3, "surface_cell": {"a": 4.26, "b": 8.51, "gamma": 90.0}}}, "ground_state": {"method": "r²SCAN", "program": "dft", "energy_above_hull_meV_per_atom": 0, "magnetic_order": "none"}, "notes_on_the_results": {"notes": ["Relaxing moves Zn atoms by up to 1.4 Å, so the values are of a face that has rearranged, and may no longer end as it was cut.", "Another cut of this face gives 1.58 J/m², as the mean of its two sides.", "Another cut of this face gives 1.57 J/m²."]}, "run_times": {"this_property": ["The learned potential PET-OMat, first guess at the structure, which DFT may not use (5 atoms): 10 s on 4 vCPUs (AMD EPYC).", "The learned potential PET-OMat, screening and relaxations of candidate slabs, 3 runs (at most 112 atoms): from 32 s (1 face) to 4.6 min (13 faces) on 16 vCPUs (AMD EPYC), summing to 6.2 min.", "r²SCAN relaxation in a fixed cell (30 atoms, 42 k-points, cell with vacuum, 5 steps): 4 s on one H100 GPU.", "r²SCAN single point, 2 runs: 46 s (5 atoms, 2,340 k-points) and 2.1 min (30 atoms, 90 k-points, cell with vacuum) on 4 vCPUs (Intel Xeon 6975P-C).", "r²SCAN relaxation in a fixed cell, 4 runs (cell with vacuum): from 19 s (15 atoms, 81 k-points, 5 steps) to 1.7 min (30 atoms, 45 k-points, 8 steps) on 16 vCPUs (AMD EPYC), summing to 3.5 min.", "r²SCAN single point, 3 runs: from 14 s (5 atoms, 13×13×13 k-mesh) to 48 s (15 atoms, 169 k-points, cell with vacuum) on 4 vCPUs (AMD EPYC), summing to 1.7 min.", "r²SCAN single point, 4 runs: from 22 s (10 atoms, 1,183 k-points) to 60 s (30 atoms, 91 k-points, cell with vacuum) on 16 vCPUs, summing to 2.8 min.", "Together these used 3.6 vCPU-hours and 4 s of an H100.", "These runs were for 5 cuts of its faces together."]}}